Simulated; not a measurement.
{"formula": "Zr3Ni4As4", "space_group": "I-42m", "property": "refractive index and optical absorption", "method": {"name": "r²SCAN by independent particles, moved to HSE06's gap, without excitons, local fields, phonons or spin–orbit coupling", "program": "dft", "known_error": "In our tests on 54 crystals with direct gaps over 1.2 eV, it missed the refractive index measured below the gap by 3% on average, while Abbe numbers were about a quarter too high, and absorption near the edge was often only half the measured."}, "notes": ["The onsets share the error of HSE06's gap. In our tests on eight compounds of Cr, Fe, Co or Ni without moments, HSE06's gap was always wider than the measured one, by 0.5 to 2.3 eV, about as much as it lay above plain r²SCAN's.", "Coordinates of k are in the reciprocal axes of the conventional cell."], "caution": "The crystal's structure or ground state is in some doubt; see the notes after the results.", "values": {"refractive_index_at_long_wavelengths": 4.09, "electronic_permittivity": 16.7, "refractive_index_at_589_nm": 4.48, "refractive_index_at_589_nm_by_polarisation": {"across c": 4.55, "along c": 4.35}, "birefringence_at_long_wavelengths": 0.042, "birefringence_at_589_nm": 0.194, "abbe_number": null, "onset_of_direct_absorption_at_1_per_μm_eV": 1.23, "onset_above_band_gap_eV": 0.38, "onset_of_direct_absorption_at_10_per_μm_eV": 1.63, "direct_absorption_at_589_nm_per_μm": 30, "efficiency_of_an_ideal_solar_cell_0.5_μm_thick_by_direct_absorption_percent": 19.7}, "structure": {"cell": {"a": 5.784, "c": 11.452}, "sites": [["Zr", "2a", 0, 0, 0], ["Zr", "4d", 0, 0.5, 0.25], ["Ni", "8i", 0.2493, 0.2493, 0.3751], ["As", "4c", 0, 0.5, 0], ["As", "4e", 0, 0, 0.2567]], "relaxed_in": "r²SCAN", "starting_structure": "a calculated one from the Open Quantum Materials Database"}, "ground_state": {"method": "r²SCAN", "program": "dft", "energy_above_hull_meV_per_atom": 73, "magnetic_order": "none"}, "notes_on_the_results": {"notes": ["Every transition is moved up by 0.25 eV, which makes the least direct gap 1.23 eV, as in HSE06. The band gap in HSE06 is 0.86 eV, and without phonons nothing is absorbed between the two.", "The transition across r²SCAN's least direct gap, at a point near k = (0.07, 0.07, 0), is weak: its Kane energy 2|p|²/m is 0.38 eV, as a mean over polarisations (0.55 across c and 0.02 along c). That is summed over the 2 transitions within about 0.03 eV of the lowest. The first transition at that point whose mean Kane energy is 1 eV or more lies 0.68 eV higher.", "The polarisations' onsets lie close together: their spread, from where one reaches 1 per μm to where all do, is 0.01 eV.", "Up to 8 eV, the mean ε₂, smoothed by 0.1 eV, has peaks of 19 at 2.8 eV and 19 at 3.8 eV.", "Light of 589 nm lies above the direct gap, so the index there is the real part of a complex one, which we haven't tested and which can change fast with the wavelength. The mean index doesn't rise from 656 nm to 486, where it is 4.78 and 4.69, so it has no Abbe number.", "Sunlight (AM1.5G) offers 52.2 mA/cm² above the band gap of 0.86 eV, of which a film 500 nm thick on a mirror, with no reflection at its front, absorbs 38.1 by direct transitions. With only the radiative loss of a perfect absorber with that gap, a film's efficiency would be 19.7%. With so indirect a gap a real film also absorbs with a phonon's help, as silicon does, and could be far more efficient.", "The remaining notes are on the crystal's structure and ground state.", "Another structure of this formula, one from OQMD in space group Pm, lies 33 meV per atom below the crystal.", "At its size, the gap in r²SCAN is typically 20 to 40% too narrow, by our tests, and can be under half the real one."]}, "run_times": {"this_property": ["HSE06 single point with band energies (11 atoms, 75 k-points, bands at 8 k-points): 33 s on 16 vCPUs (AMD EPYC).", "r²SCAN single point with independent-particle optics (11 atoms, 200 k-points, 100-point k-mesh for the optics, 158 bands, k·p interpolation between the k-points): 1.7 min on 4 vCPUs (AMD EPYC).", "r²SCAN single point with independent-particle optics (11 atoms, 200 k-points, 1 k-point for the optics, 51 empty bands): 44 s on 4 vCPUs (AMD EPYC).", "Together these used 18 vCPU-minutes."]}}